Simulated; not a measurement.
{"formula": "ZnVP2O7", "space_group": "P-1", "property": "refractive index and optical absorption", "method": {"name": "r²SCAN+U by independent particles, moved to HSE06's gap, without excitons, local fields, phonons or spin–orbit coupling", "program": "dft", "known_error": "We have no test on magnets, and in our tests on 54 other crystals with direct gaps over 1.2 eV, it missed the refractive index measured below the gap by 3% on average."}, "notes": ["In a magnet one shift for all transitions is crude, and those within an ion's own shell, which colour many such crystals, are missing.", "The onsets share the error of HSE06's gap. In our tests on seven magnetic oxides of Ti or V, HSE06's gap was 0.9 to 2.2 eV wider than the measured one.", "The remaining notes are on the crystal's structure and ground state.", "In our tests on oxides, the gap in r²SCAN with a U missed measured ones by 0.5 eV on average, and was about as often too wide as too narrow.", "r²SCAN+U can choose the wrong magnetic order, or give one to a crystal that really has none."], "caution": "The crystal's structure or ground state is in some doubt; see the notes after the results.", "values": {"refractive_index_at_long_wavelengths": 1.73, "electronic_permittivity": 2.99, "refractive_index_at_589_nm": 1.75, "refractive_index_at_589_nm_by_polarisation": {"nearly perpendicular to the ab plane": 1.73, "at 25° from b": 1.75, "at 16° from a": 1.77}, "birefringence_at_long_wavelengths": 0.036, "birefringence_at_589_nm": 0.039, "abbe_number": null, "onset_of_direct_absorption_at_1_per_μm_eV": 3.89, "onset_above_band_gap_eV": 1.27, "onset_of_direct_absorption_at_10_per_μm_eV": 7.4, "direct_absorption_at_589_nm_per_μm": 0, "efficiency_of_an_ideal_solar_cell_0.5_μm_thick_by_direct_absorption_percent": 1.4}, "structure": {"cell": {"a": 6.417, "b": 6.512, "c": 6.605, "alpha": 80.8, "beta": 64.6, "gamma": 80.1}, "sites": [["Zn", "2i", 0.1953, 0.161, 0.3675], ["V", "2i", 0.3906, 0.331, 0.7297], ["P", "2i", 0.1404, 0.6183, 0.1922], ["P", "2i", 0.2743, 0.8415, 0.7401], ["O", "2i", 0.108, 0.3642, 0.6255], ["O", "2i", 0.1017, 0.758, 0.9832], ["O", "2i", 0.1077, 0.9416, 0.6325], ["O", "2i", 0.2269, 0.3934, 0.1209], ["O", "2i", 0.3039, 0.7219, 0.2366], ["O", "2i", 0.4285, 0.9899, 0.7511], ["O", "2i", 0.4289, 0.6513, 0.6285]], "relaxed_in": "r²SCAN+U (U = 1 eV on V)", "starting_structure": "a calculated one from the Materials Project"}, "ground_state": {"method": "r²SCAN+U", "program": "dft", "energy_above_hull_meV_per_atom": 48, "magnetic_order": "ferromagnetic", "kind_of_order_is_decided_in_this_method": false}, "notes_on_the_results": {"notes": ["Every transition is moved up by 1.03 eV, which makes the least direct gap 2.66 eV, as in HSE06. The band gap in HSE06 is 2.62 eV, and without phonons nothing is absorbed between the two.", "The transition across r²SCAN+U's least direct gap, at Γ, is weak: its Kane energy 2|p|²/m is 0.01 eV, as a mean over polarisations. That is summed over the 2 transitions within about 0.03 eV of the lowest. No transition at that point up to 3.0 eV higher has a mean Kane energy of 1 eV.", "Direct absorption that is under 1 per μm, but can still matter in a thick piece, begins at the least direct gap of 2.66 eV.", "Some polarisation reaches 1 per μm at 3.72 eV, and at 4.34 eV all of them do, a spread of 0.62 eV. The first polarisation lies at 47° from b and the last at 44° from c, 76° apart. In between, the strongest absorption falls back to 1.7 per μm, at 4.16 eV.", "Up to 10 eV, the mean ε₂, smoothed by 0.1 eV, has a peak of 0.17 at 5.2 eV.", "The mean index rises by 0.0153 from 656 to 486 nm, for an Abbe number of 49.0, which doesn't count, since the crystal absorbs at or near those wavelengths.", "Sunlight (AM1.5G) offers 4.9 mA/cm² above the band gap of 2.62 eV, of which a film 500 nm thick on a mirror, with no reflection at its front, absorbs 0.7. With only the radiative loss of a perfect absorber with that gap, a film's efficiency would be 1.4%.", "The remaining notes are on the crystal's structure and ground state.", "Another structure of this formula, one from the Materials Project in space group P2_1/c, lies 34 meV per atom below the crystal.", "The magnetic order is undecided, since the lowest states are too close to rank with confidence.", "The gap depends on the order: in r²SCAN+U and on the same k-points, another state, with opposed spins and no net moment, has a gap that is 0.06 eV wider."]}, "run_times": {"this_property": ["HSE06 single point with band energies (22 atoms, 36 k-points, bands at 7 k-points, spin-polarised): 52 s on 16 vCPUs (AMD EPYC).", "r²SCAN+U single point with independent-particle optics (22 atoms, 192 k-points, 148 bands, k·p interpolation between the k-points, spin-polarised): 91 s on 16 vCPUs (AMD EPYC).", "r²SCAN+U single point with independent-particle optics (22 atoms, 192 k-points, 1 k-point for the optics, 40 empty bands, spin-polarised): 82 s on 16 vCPUs (AMD EPYC).", "Together these used 60 vCPU-minutes."]}}